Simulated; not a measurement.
{"series": "Exchange of hydroxide, oxide or water for C₉H₇NO, to give M(IV) with 1 × 8-hydroxyquinolinate, at a net charge of +2", "what_changes": "the element M", "about": "These values are gathered from the members' own records, and the series may have further members that aren't given here. A pair of members is compared in the methods that have both. The methods disagree on it if two put it in opposite orders, each by more than any stated margin, and it's otherwise too close to tell if one is within that margin. Signs are counted likewise. A percentage is null where the mean size is within the margin. Agreement between methods doesn't show that they're right.", "quantities": [{"quantity": "log₁₀ K of exchange, with 12 outer waters", "methods_and_checks": ["Single points in def2-TZVPD and SMD water, with any CCSD(T) in a local approximation (DLPNO) and near its basis limit, on B3LYP-D4's structures and vibrations of the lowest forms that a learned potential proposed, at 25 °C. Any CCSD(T) has ωB97M-V's outer waters. All methods share their arrangements, which scatter by about 6 kJ/mol a solute, so small differences between members may be chance. We found too few measured constants of this sort to check it. As a rough guide, this is the check of our binding constants. Against 553 binding constants that were measured, or follow from measured constants, ωB97M-V's values with 12 outer waters were 2.5 powers of ten off on average (50% of their mean size), with a mean error of +1.8."], "members": [{"member": "Ti", "note": "[TiO(H₂O)₅]²⁺ + C₉H₇NO ⇌ [TiO(C₉H₇NO)(H₂O)₄]²⁺ + H₂O.", "ωB97M-V": 7.4, "PBE0-D3(BJ)": 7.5, "r²SCAN-D4": 8.3}, {"member": "Zr", "note": "[Zr(OH)₂(H₂O)₆]²⁺ + C₉H₇NO ⇌ [Zr(C₉H₆NO)(OH)(H₂O)₄]²⁺ + 3 H₂O.", "ωB97M-V": 5.9, "PBE0-D3(BJ)": 9.8, "r²SCAN-D4": 6.6}, {"member": "Hf", "note": "[Hf(OH)₂(H₂O)₆]²⁺ + C₉H₇NO ⇌ [Hf(C₉H₆NO)(OH)(H₂O)₅]²⁺ + 2 H₂O.", "ωB97M-V": 10.4, "PBE0-D3(BJ)": 11.0, "r²SCAN-D4": 9.7}], "agreement": {"margin": 0.5, "all methods": {"on_each_member's_sign": {"agree": 3, "disagree": 0}, "on_each_pair's_order": {"agree": 2, "disagree": 1}}, "PBE0-D3(BJ) against ωB97M-V": {"on_each_member's_sign": {"agree": 3, "disagree": 0}, "on_each_pair's_order": {"agree": 2, "disagree": 1}, "mean_difference": 1.53, "mean_absolute_difference_as_percent_of_the_mean_size": 19.4, "mean_absolute_difference_in_changes_between_members_as_percent_of_their_mean_size": 84.4}, "r²SCAN-D4 against ωB97M-V": {"on_each_member's_sign": {"agree": 3, "disagree": 0}, "on_each_pair's_order": {"agree": 3, "disagree": 0}, "mean_difference": 0.3, "mean_absolute_difference_as_percent_of_the_mean_size": 9.7, "mean_absolute_difference_in_changes_between_members_as_percent_of_their_mean_size": 35.6}}}, {"quantity": "log₁₀ K of exchange, with no outer waters", "methods_and_checks": ["Single points in def2-TZVPD and SMD water, with any CCSD(T) in a local approximation (DLPNO) and near its basis limit, on B3LYP-D4's structures and vibrations of the lowest forms that a learned potential proposed, at 25 °C. Each species' form was chosen by ωB97M-V, allowing for outer waters, and so needn't be its lowest without them, or in another method. We found too few measured constants of this sort to check it. As a rough guide, this is the check of our binding constants. Against 553 binding constants that were measured, or follow from measured constants, ωB97M-V's values with no outer waters were 9.3 powers of ten off on average (185% of their mean size), with a mean error of +9.3."], "members": [{"member": "Ti", "note": "[TiO(H₂O)₅]²⁺ + C₉H₇NO ⇌ [TiO(C₉H₇NO)(H₂O)₄]²⁺ + H₂O.", "ωB97M-V": 3.1, "PBE0-D3(BJ)": 5.5, "r²SCAN-D4": 6.0, "LC-ωPBE-D3(BJ)": 4.1}, {"member": "Zr", "note": "[Zr(OH)₂(H₂O)₆]²⁺ + C₉H₇NO ⇌ [Zr(C₉H₆NO)(OH)(H₂O)₄]²⁺ + 3 H₂O.", "ωB97M-V": 7.5, "PBE0-D3(BJ)": 9.3, "r²SCAN-D4": 6.9, "LC-ωPBE-D3(BJ)": 9.8}, {"member": "Hf", "note": "[Hf(OH)₂(H₂O)₆]²⁺ + C₉H₇NO ⇌ [Hf(C₉H₆NO)(OH)(H₂O)₅]²⁺ + 2 H₂O.", "ωB97M-V": 6.8, "PBE0-D3(BJ)": 7.7, "r²SCAN-D4": 6.4, "LC-ωPBE-D3(BJ)": 8.2}], "agreement": {"margin": 0.5, "all methods": {"on_each_member's_sign": {"agree": 3, "disagree": 0}, "on_each_pair's_order": {"agree": 1, "disagree": 0, "too_close_to_tell": 2}}, "PBE0-D3(BJ) against ωB97M-V": {"on_each_member's_sign": {"agree": 3, "disagree": 0}, "on_each_pair's_order": {"agree": 3, "disagree": 0}, "mean_difference": 1.7, "mean_absolute_difference_as_percent_of_the_mean_size": 29.3, "mean_absolute_difference_in_changes_between_members_as_percent_of_their_mean_size": 34.1}, "r²SCAN-D4 against ωB97M-V": {"on_each_member's_sign": {"agree": 3, "disagree": 0}, "on_each_pair's_order": {"agree": 1, "disagree": 0, "too_close_to_tell": 2}, "mean_difference": 0.633, "mean_absolute_difference_as_percent_of_the_mean_size": 22.4, "mean_absolute_difference_in_changes_between_members_as_percent_of_their_mean_size": 79.5}, "LC-ωPBE-D3(BJ) against ωB97M-V": {"on_each_member's_sign": {"agree": 3, "disagree": 0}, "on_each_pair's_order": {"agree": 3, "disagree": 0}, "mean_difference": 1.57, "mean_absolute_difference_as_percent_of_the_mean_size": 27.0, "mean_absolute_difference_in_changes_between_members_as_percent_of_their_mean_size": 29.5}}}, {"quantity": "the product's shortest bond from the centre to that ligand, in Å", "methods_and_checks": ["B3LYP-D4 in C-PCM water, with no outer waters. Each species' form was chosen by ωB97M-V, allowing for outer waters, and so needn't be its lowest without them, or in another method."], "members": [{"member": "Ti", "note": "In [TiO(C₉H₇NO)(H₂O)₄]²⁺.", "B3LYP-D4": 1.853}, {"member": "Zr", "note": "In [Zr(C₉H₆NO)(OH)(H₂O)₄]²⁺.", "B3LYP-D4": 2.064}, {"member": "Hf", "note": "In [Hf(C₉H₆NO)(OH)(H₂O)₅]²⁺.", "B3LYP-D4": 2.075}]}]}